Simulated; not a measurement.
{"formula": "HfTi2AlC", "space_group": "P4/mmm", "property": "relaxed structure and formation energy", "method": {"name": "r²SCAN", "program": "dft", "known_error": "On alloys and other crystals with few anions or none in our tests, it missed measured formation enthalpies by 0.05 eV per atom and volumes by 1.5% on average. Its competing phases and elements may have used any of our builds. Put on one zero, their energies agreed within 0.13 meV per atom in nine of ten, but about one magnetic run in fifty ended in another state."}, "notes": ["A learned potential took the relaxation's first steps, and DFT finished it. No distortion of lower symmetry was looked for, except any that an order of spins or orbitals brings, so the crystal may be unstable against one.", "The values with spin–orbit coupling rest on a further run, with no atom moved. All the others leave it out.", "The hull is built from a list of measured and predicted phases of these elements, in the same method. Most of those were relaxed by a learned potential and then loosely by DFT, which in a few left the potential's cell as it was.", "In our tests the cohesive energies of 22 transition metals missed by 0.4 eV per atom on average, and a compound carries its elements' errors in proportion.", "The states at the Fermi level are averaged over about 0.1 eV.", "Our list of phases has no other structure of this formula, so none was compared."], "values": {"formation_energy_eV_per_atom": -0.622, "energy_above_hull_meV_per_atom": 51, "cohesive_energy_eV_per_atom": 6.01, "band_gap_eV": 0.0, "states_at_fermi_level_per_eV_per_atom": 0.68, "unenhanced_sommerfeld_coefficient_mJ_per_K2_per_mol_of_atoms": 1.6, "density_g_per_cm3": 6.7, "volume_Å3_per_atom": 15.53, "magnetic_order": "none", "formation_energy_with_spin_orbit_eV_per_atom": -0.623, "band_gap_with_spin_orbit_eV": 0.0, "states_at_fermi_level_with_spin_orbit_per_eV_per_atom": 0.69, "dimensions_of_bonding": 3, "is_polar": false, "nearest_neighbours_Å": {"Ti–C": 2.09, "Hf–C": 2.22, "Hf–Al": 2.96}, "neighbours": {"Hf": "2 C at 2.22 Å (180° apart), 4 Al at 2.96 Å and 8 Ti at 3.05 Å", "Ti": "2 C at 2.09 Å (180° apart), 4 Ti at 2.96 Å, 4 Hf at 3.05 Å and 4 Al at 3.05 Å", "Al": "4 Hf at 2.96 Å and 8 Ti at 3.05 Å [cuboctahedron]", "C": "4 Ti at 2.09 Å and 2 Hf at 2.22 Å [CTi₄Hf₂ octahedron]"}, "lowest_mixture_of_other_formulas": [{"formula": "Ti3AlC", "space_group": "Pm-3m", "share_of_atoms": 0.405, "formation_energy_eV_per_atom": -0.665, "structure_is_from": "the Materials Project"}, {"formula": "Hf6C5", "space_group": "C2/m", "share_of_atoms": 0.262, "formation_energy_eV_per_atom": -1.04, "structure_is_from": "Alexandria"}, {"formula": "Hf2Ti2Al3", "space_group": "P6/mmm", "share_of_atoms": 0.2, "formation_energy_eV_per_atom": -0.457, "structure_is_by_analogy": true}, {"formula": "Ti3Al", "space_group": "P6_3/mmc", "share_of_atoms": 0.133, "formation_energy_eV_per_atom": -0.296, "structure_is_from": "the Materials Project"}], "energy_above_that_mixture_meV_per_atom": 51}, "structure": {"cell": {"a": 4.185, "c": 4.434}, "sites": [["Hf", "1a", 0, 0, 0], ["Ti", "2e", 0, 0.5, 0.5], ["Al", "1c", 0.5, 0.5, 0], ["C", "1b", 0, 0, 0.5]], "relaxed_in": "r²SCAN", "before_relaxation": {"source": "a calculated one from the Alexandria database", "space_group": "P4/mmm", "cell": {"a": 4.202, "c": 4.445}, "sites": [["Hf", "1a", 0, 0, 0], ["Ti", "2e", 0, 0.5, 0.5], ["Al", "1c", 0.5, 0.5, 0], ["C", "1b", 0, 0, 0.5]]}}, "notes_on_the_results": {"notes": ["The formation energy is relative to hcp Hf, ω-Ti (lower in r²SCAN than its usual form), fcc Al and graphite.", "No lower state came from starting with parallel or opposed spins. The first, coarse run had moments, which died in the relaxation."]}, "run_times": {"relaxation_and_ground_state": ["The learned potential PET-MAD, first guess at the structure, which DFT may not use (5 atoms): 11 s on 4 vCPUs (Intel Xeon).", "r²SCAN single point, 12 runs: from 6 s (5 atoms, 392 k-points, light settings) to 19 s (10 atoms, 200 k-points, spin-polarised, light settings) on 4 vCPUs (AMD EPYC), summing to 2.4 min.", "r²SCAN relaxation, 2 runs (5 atoms, 490 k-points, spin-polarised, 4 steps): 18 to 19 s each on 4 vCPUs (AMD EPYC).", "r²SCAN single point with band energies (5 atoms, 588 k-points, bands at 258 k-points): 13 s on 4 vCPUs (AMD EPYC).", "r²SCAN single point with density of states (5 atoms, 250 k-points, 2,000-point k-mesh for the density of states): 13 s on 4 vCPUs (AMD EPYC).", "r²SCAN+SOC single point with density of states (5 atoms, 250 k-points, 2,000-point k-mesh for the density of states): 11 s on 16 vCPUs (AMD EPYC).", "Together these used 17 vCPU-minutes."]}}